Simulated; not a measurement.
{"formula": "CdAl4Sb4S", "space_group": "R3m", "property": "point defect", "of": {"defect": "interstitial H"}, "method": {"name": "r²SCAN+rVV10 supercell at one k-point, searched from several starting structures in PBEsol, corrected for its size, and set against HSE06's band edges", "program": "VASP 6.6.1, with our DFT code for the band edges and the permittivity, and pydefect 0.10.1 for the correction", "known_error": "Hydrogen's levels were 0.07 eV from measured ones on average in eight semiconductors; formation energies were 0.5 eV off for Schottky and Frenkel pairs, nearly all in halides, and a like calculation of neutral oxygen vacancies was 0.8 eV off."}, "notes": ["Charges from +1 to −1 were calculated, in a supercell of 70 atoms whose images lie 11.4 Å apart. There, at one mean-value k-point, away from Γ, VASP relaxed eleven defect structures with PBEsol, and then, with r²SCAN+rVV10, the best at each charge that the defect held. A relaxation stops, often at its first step in the second functional, once it is predicted to gain under 4 meV more in the first or 8 meV in the second, and that gain is counted. One that runs out of steps may have up to 50 meV left. The size correction (after Kumagai and Oba) uses a static permittivity of 11.3.", "H₂ is taken as no richer than at 1000 K and 1 bar, and all else is at 0 K. Steam and hydrogen's other gaseous compounds are counted only as solids at 0 K, so in a crystal that hydrogen reduces easily the true formation energy is higher.", "Only its likeliest places were calculated, so a lower one may have been missed. Only the nearest neighbours are listed, so longer bonds may be left out.", "The remaining notes are on the crystal's structure and ground state.", "Without spin–orbit coupling, a narrow gap in r²SCAN+rVV10 of a compound of Sb, Te, Hg or Tl can be too wide as well as too narrow.", "With spin–orbit coupling a gap in r²SCAN+rVV10 is usually too narrow, so it needn't be nearer the real one than the gap without."], "structure": {"cell": {"a": 4.325, "c": 52.529}, "sites": [["Cd", "3a", 0, 0, 0], ["Al", "3a", 0, 0, 0.1961], ["Al", "3a", 0, 0, 0.3936], ["Al", "3a", 0, 0, 0.5973], ["Al", "3a", 0, 0, 0.7948], ["Sb", "3a", 0, 0, 0.1452], ["Sb", "3a", 0, 0, 0.5465], ["Sb", "3a", 0, 0, 0.744], ["Sb", "3a", 0, 0, 0.9475], ["S", "3a", 0, 0, 0.3504]], "relaxed_in": "r²SCAN+rVV10", "starting_structure": "a calculated one, made by putting other elements into a structure from the Materials Project or the Crystallography Open Database and relaxing it with the learned potential PET-OMat"}, "values": {"host_band_gap_eV": 1.34, "stable_charges": [1, -1], "transition_levels": [{"charges": "+1/-1", "above_valence_band_eV": 0.48, "below_conduction_band_eV": 0.87}], "formation_energy_with_fermi_level_at_valence_band_top_eV": {"+1": 1.29, "-1": 2.24}, "formation_energy_with_fermi_level_in_mid_gap_eV": 1.57, "growth_for_these_energies": {"favours_the_defect": "most", "chemical_potentials_from_elements_at_0_K_eV": {"H": -0.71}, "in_equilibrium_with": ["H₂ gas at 1000 K and 1 bar"]}}, "ground_state": {"method": "r²SCAN+rVV10", "program": "our DFT code", "energy_above_hull_meV_per_atom": 16, "magnetic_order": "none"}, "notes_on_the_results": {"notes": ["Aligned by the mean electrostatic potential, HSE06's valence-band top lies 0.20 eV below r²SCAN+rVV10's, and its conduction-band bottom 0.18 eV above r²SCAN+rVV10's, whose gap is 0.97 eV with the supercell's settings. These values leave out spin–orbit coupling, which narrows the ground state's gap by 0.20 eV. Unless it is said below, a deep level stays put while those edges move, so its depth changes by that edge's shift.", "The level (+1/−1) takes more than one electron at once (negative U), and there the charge 0 lies 0.43 eV higher by a hydrogen-like estimate.", "At a charge of +1, it has 1 Al at 1.77 Å and 1 Sb at 1.78 Å. At a charge of −1, it has 1 Al at 1.75 Å and 1 Cd at 1.97 Å."]}, "run_times": {"this_property": ["Our DFT code, r²SCAN single point, 2 runs (10 atoms): 10 s (49 k-points) and 15 s (169 k-points) on 4 vCPUs (AMD EPYC).", "Our DFT code, r²SCAN single point with band energies, 2 runs (10 atoms, 49 k-points): 8 s (bands at 3 k-points) and 13 s (bands at 28 k-points) on 4 vCPUs (AMD EPYC).", "Our DFT code, HSE06 single point (10 atoms, 64 k-points): 55 s on 16 vCPUs (Intel Xeon).", "Our DFT code, r²SCAN single point with band energies (10 atoms, 100 k-points, bands at 4 k-points): 16 s on 4 vCPUs (Intel Xeon Platinum 8124M).", "Our DFT code, r²SCAN DFPT Γ-point phonons, permittivity and Born charges with their ground state (10 atoms, 100 k-points, 200-point k-mesh for the density and further k-points of its own for the field's response): 5.7 min on 4 vCPUs (Intel Xeon 6975P-C).", "pydefect, finite-size charge corrections, 11 runs: 2 to 4 s each on 4 vCPUs, summing to 30 s.", "Its runs, timed or not, include those on the perfect crystal, and any on an element, but not those behind its hull of competing phases."]}}